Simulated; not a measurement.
{"material": "amorphous Si₆₆Al₁₆La₉Mg₉ oxynitride with 26% N", "family": "silicate glasses and oxynitrides", "design": {"base": "Si", "second": "La", "second_percent": 9, "third": "Mg", "third_percent": 9, "fourth": "Al", "fourth_percent": 16, "nitrogen": 26}, "nominal_atomic_percent": {"Al": 6.2, "La": 3.49, "Mg": 3.49, "N": 15.92, "O": 45.31, "Si": 25.58}, "method": "The learned potential PET-MAD-S 1.6 cooled 6 melts of about 100 atoms (starting temperature 3600 to 4200 K) at 80 to 93 K/ps, with its pressure corrected to DFT's, to 45% of their starting temperature, and then to 300 K in a few ps. r²SCAN+rVV10 then relaxed each glass's atoms and volume at 0 K. Springs kept the hot anions from pairing. So fast a quench leaves more disorder than a real glass has, and the composition may really crystallise or unmix. VASP then calculated the cells in r²SCAN+rVV10 at one k-point, without spin. A cell counts as relaxed if no force is over 0.15 eV/Å. A learned potential proposes how the ions follow a strain or a field, and directions in which it slides are pinned. That can leave one cell's modulus a fifth too high. The moduli are Voigt's averages, an upper bound. Neighbours are counted within 1.32 times the cation's usual distance to its three nearest anions, and their means are over the cations. The mean bond length averages each kind of bond's median. The formation energy is from the elements' crystals and molecules, whose runs had their own cutoff and k-meshes, with no correction. ε∞ and the Born charges are plain r²SCAN's. The spectrum is VASP's r²SCAN+U, with a U of 3 eV on La's 4f shell, in Dudarev's form. It is of independent electrons on a 2×2×2 mesh, with the empty bands raised by HSE06's shift from r²SCAN+U's levels. Tauc's line is fitted where α is 30,000 to 200,000 per cm, and no gap is given where it ends well below the cells' lowest transitions. The index is at 633 nm, from ε∞ in a finite field, with that spectrum's dispersion.", "check_against_measurements": {"summary": "Against measurements on dense films and bulk glasses of oxides and oxynitrides, this method's mean error, and its root-mean-square error in a change, were: density 1% low and 5% (45 cases); Young's modulus 18% low and 21% (29 cases); index 1% high and 3% (34 cases); dielectric constant κ 3% low and 37% (76 cases); Tauc gap 13% low and 23% (31 cases, and 1 with no value). Over amorphous materials of all sorts, they were 1% high and 2% for 50 bond lengths, and 1% high and 13% for 53 coordination numbers. No formation energy or thermal conductivity was compared. Those cases had no U on La, so the Tauc gap and the index with it haven't been compared with measurements.", "properties": {"density": {"bar": "met", "least_change_taken_as_resolved": "12%"}, "Young's modulus": {"bar": "missed, with an error in a change of 21% (23% among films), against a bar of 11% and 64% for predicting no change", "least_change_taken_as_resolved": "26%"}, "refractive index": {"bar": "missed, with an error in a change of 4.1% among films, against a bar of 3.5% and 19% for predicting no change", "least_change_taken_as_resolved": "7%"}, "dielectric constant κ": {"bar": "missed, with an error in a change of 37% (45% among films), against a bar of 15% and 90% for predicting no change", "least_change_taken_as_resolved": "57%"}, "Tauc gap": {"bar": "missed, with an error in a change of 23%, against a bar of 9% and 39% for predicting no change", "least_change_taken_as_resolved": "26%"}, "mean bond length": {"bar": "missed, with an error in a change of 2.7% among films, against a bar of 2% and 22% for predicting no change", "least_change_taken_as_resolved": "4%"}, "mean coordination number": {"bar": "missed, with an error in a change of 13% (15% among films), against a bar of 10% and 69% for predicting no change", "least_change_taken_as_resolved": "17%"}}}, "density_g_per_cm3": {"mean": 3.168, "standard_error": 0.058, "cells": 6}, "youngs_modulus_gpa": {"mean": 111.924, "standard_error": 5.24, "cells": 6}, "refractive_index": {"mean": 1.727, "standard_error": 0.012, "cells": 4}, "static_dielectric_constant": {"mean": 8.596, "standard_error": 0.388, "cells": 4}, "tauc_gap_ev": {"mean": 5.356, "standard_error": 0.05, "cells": 4}, "mean_coordination": {"mean": 4.373, "standard_error": 0.054, "cells": 6}, "mean_bond_length_angstrom": {"mean": 1.869, "standard_error": 0.011, "cells": 6}, "formation_energy_ev_per_atom": {"mean": -2.538, "standard_error": 0.013, "cells": 6}, "reuss_lower_bound_on_youngs_modulus_gpa": 100.663, "neighbours": {"Al": {"N": {"number": 1.351, "median_distance_angstrom": 1.873}, "O": {"number": 2.703, "median_distance_angstrom": 1.774}}, "La": {"N": {"number": 1.381, "median_distance_angstrom": 2.66}, "O": {"number": 6.048, "median_distance_angstrom": 2.613}}, "Mg": {"N": {"number": 1.429, "median_distance_angstrom": 2.134}, "O": {"number": 3.143, "median_distance_angstrom": 2.037}}, "N": {"Al": {"number": 0.521, "median_distance_angstrom": 1.873}, "La": {"number": 0.302, "median_distance_angstrom": 2.66}, "Mg": {"number": 0.312, "median_distance_angstrom": 2.134}, "Si": {"number": 2.177, "median_distance_angstrom": 1.711}}, "O": {"Al": {"number": 0.368, "median_distance_angstrom": 1.774}, "La": {"number": 0.467, "median_distance_angstrom": 2.613}, "Mg": {"number": 0.243, "median_distance_angstrom": 2.037}, "Si": {"number": 1.5, "median_distance_angstrom": 1.639}}, "Si": {"N": {"number": 1.357, "median_distance_angstrom": 1.711}, "O": {"number": 2.649, "median_distance_angstrom": 1.639}}}, "spectrum": {"note": "Near and below the gap it includes the defect states that so fast a quench leaves.", "photon_energy_ev": [4.4, 4.9, 5.4, 5.9, 6.4, 6.9, 7.4, 7.9, 8.4], "epsilon_2": [0.001, 0.012, 0.035, 0.141, 0.321, 0.603, 0.936, 1.43, 1.854]}, "notes_on_the_results": {"remarks": ["HSE06's highest filled and lowest empty levels at Γ, which may be a defect's, lie 4.59, 4.24, 4.97, 4.56 eV apart in the cells. It puts the six levels on each side of the gap 1.04 eV further apart, on average, than r²SCAN+U does.", "Tauc's line is fitted to the cells' mean r²SCAN+U spectrum of independent electrons, raised by that much, where α is 30,000 to 200,000 cm⁻¹. α first reaches 10,000 cm⁻¹ at 5.65 eV and 100,000 cm⁻¹ at 6.90 eV.", "The cells' own indices are 1.753, 1.696, 1.735, 1.723, and those cells' mean density is 3.150 g/cm³."]}, "run_times": ["melt and quench on the learned potential PET-MAD-S 1.6 (with VASP's single points, to correct its pressure), 6 runs (98 to 103 atoms): 2,810 to 8,972 s each on 4 vCPUs (AMD EPYC, Intel Xeon).", "r²SCAN+rVV10 relaxation in VASP, 6 runs (98 to 103 atoms): 260 to 1,306 s each on 16 vCPUs (AMD EPYC, Intel Xeon).", "r²SCAN response to a field in VASP, 4 runs (98 to 101 atoms): 1,227 to 3,564 s each on 16 vCPUs (AMD EPYC, Intel Xeon).", "r²SCAN+rVV10 force constants in VASP, 4 runs (98 to 101 atoms): 428 to 795 s each on 16 vCPUs (AMD EPYC, Intel Xeon).", "r²SCAN+rVV10 elastic constants in VASP, 6 runs (98 to 103 atoms): 665 to 1,796 s each on 16 vCPUs (AMD EPYC, Intel Xeon).", "HSE06 levels in VASP, 4 runs (98 to 101 atoms): 183 to 352 s each on 16 vCPUs (AMD EPYC).", "r²SCAN+U levels in VASP, 4 runs (98 to 101 atoms): 133 to 177 s each on 4 vCPUs (AMD EPYC, Intel Xeon).", "r²SCAN+U optical spectrum in VASP, 4 runs (98 to 101 atoms): 560 to 1,014 s each on 16 vCPUs (AMD EPYC)."]}